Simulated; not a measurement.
{"formula": "Ba2YRhO6", "space_group": "Fm-3m", "property": "band gap", "method": {"name": "HSE06, without phonons or spin–orbit coupling", "program": "dft", "known_error": "In our one test on a magnet of a 4d or 5d metal HSE06's gap was about 2 eV wider than the measured one, and in 44 magnetic insulators of 3d metals it missed by 0.7 eV on average."}, "notes": ["The least direct gap is taken within one spin.", "HSE06's band edges were sought on its k-mesh, at points where the ground state's bands lie at or near their edges, and where its own levels pointed to a narrower gap. So a place that symmetry doesn't fix is usually taken from those bands, and is only rough.", "Coordinates of k are in the reciprocal axes of the conventional cell.", "The remaining notes are on the crystal's structure and ground state.", "Without a U, r²SCAN can turn an insulating oxide or halide with moments into a metal.", "r²SCAN can give a metal moments that are too large, or that the real one lacks, and can choose the wrong order."], "caution": "Some of these results are doubtful; see the notes after them.", "structure": {"cell": {"a": 8.334}, "sites": [["Ba", "8c", 0.25, 0.25, 0.25], ["Y", "4a", 0, 0, 0], ["Rh", "4b", 0.5, 0.5, 0.5], ["O", "24e", 0.2652, 0, 0]], "relaxed_in": "r²SCAN", "starting_structure": "a calculated one from the Alexandria database"}, "values": {"band_gap_eV": 1.05, "gap_type": "indirect", "valence_top_at": "near k = (0.55, 0.55, 0)", "conduction_bottom_at": "Γ", "least_direct_gap_eV": 1.35, "least_direct_gap_at": "near k = (0.6, 0.2, 0.2)"}, "ground_state": {"method": "r²SCAN", "program": "dft", "energy_above_hull_meV_per_atom": 0, "band_gap_eV": 0.0, "magnetic_order": "ferromagnetic"}, "notes_on_the_results": {"notes": ["Both edges belong to the minority spin.", "HSE06's state is the lower of two that were found with the d or f orbitals filled differently, by 26 meV per atom.", "HSE06 can hold up moments and open a false gap in a compound of a 4d or 5d metal that is really a metal, as many ruthenates and molybdates are.", "The structure was relaxed as a metal's, since r²SCAN leaves it no gap.", "The remaining notes are on the crystal's structure and ground state.", "The Rh ions lie on a symmetry axis and, by a rough count from the net moment, may have their d level partly filled. Uniform strains that split it led to no clearly lower state, but no run started from a Jahn–Teller distortion that alternates from ion to ion. So r²SCAN could have missed a gap that needs such a distortion, or an order of the orbitals or charges.", "The ground state leaves out spin–orbit coupling, which is strong on Rh, and can change or remove the moments, and with them the order and any gap."]}, "run_times": {"this_property": ["HSE06 single point with band energies, 2 runs (10 atoms, 5×5×5 k-mesh, bands at 5 k-points, spin-polarised): 2.1 to 2.5 min each on 16 vCPUs (AMD EPYC).", "PBEsol+U single point, 3 runs (10 atoms, 16 k-points, spin-polarised): 3 to 5 s each on 4 vCPUs (AMD EPYC), summing to 12 s.", "PBEsol+U search for the lowest filling of the orbitals (10 atoms, 16 k-points, spin-polarised, light settings): 47 s on 4 vCPUs (AMD EPYC).", "PBEsol+U single point (10 atoms, 16 k-points, spin-polarised): 6 s on 4 vCPUs (AMD EPYC).", "Together these used 78 vCPU-minutes."]}}